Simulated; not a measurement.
{"formula": "Ca2Pd4Ga3Si", "space_group": "P-4m2", "property": "relaxed structure and formation energy", "method": {"name": "r²SCAN", "program": "dft", "known_error": "On alloys and other crystals with few anions or none in our tests, it missed measured formation enthalpies by 0.05 eV per atom and volumes by 1.5% on average. Its competing phases and elements may have used any of our builds. Put on one zero, their energies agreed within 0.13 meV per atom in nine of ten, but about one magnetic run in fifty ended in another state."}, "notes": ["A learned potential took the relaxation's first steps, and DFT finished it. No distortion of lower symmetry was looked for, except any that an order of spins or orbitals brings, so the crystal may be unstable against one.", "The hull is built from a list of measured and predicted phases of these elements, in the same method. Most of those were relaxed by a learned potential and then loosely by DFT, which in a few left the potential's cell as it was.", "In our tests the cohesive energies of 22 transition metals missed by 0.4 eV per atom on average, and a compound carries its elements' errors in proportion.", "The states at the Fermi level are averaged over about 0.1 eV.", "A label such as Pd1 counts that element's sites, in the structure's order.", "Our list of phases has no other structure of this formula, so none was compared."], "values": {"formation_energy_eV_per_atom": -0.746, "energy_above_hull_meV_per_atom": 41, "cohesive_energy_eV_per_atom": 4.12, "band_gap_eV": 0.0, "states_at_fermi_level_per_eV_per_atom": 0.51, "unenhanced_sommerfeld_coefficient_mJ_per_K2_per_mol_of_atoms": 1.21, "density_g_per_cm3": 6.69, "volume_Å3_per_atom": 18.44, "magnetic_order": "none", "dimensions_of_bonding": 3, "is_polar": false, "nearest_neighbours_Å": {"Pd–Ga": 2.49, "Pd–Si": 2.49, "Ca–Pd": 3.22}, "neighbours": {"Ca": "8 Pd (4 at 3.22 and 4 at 3.39 Å), 6 Ga (4 at 3.25 and 2 at 3.29 Å) and 2 Si at 3.29 Å", "Pd1 and Pd2": "4 Ga at 2.51 Å, 4 Pd at 2.98 Å and 4 Ca at 3.39 Å [distorted cuboctahedron]", "Pd3": "3 Ga (2 at 2.49 and 1 at 2.50 Å), 2 Si at 2.49 Å and 4 Ca at 3.22 Å", "Ga1": "4 Pd at 2.49 Å, 4 Si at 2.98 Å and 4 Ca at 3.29 Å", "Ga2": "5 Pd (1 at 2.50 and 4 at 2.51 Å) and 4 Ca at 3.25 Å", "Si": "4 Pd at 2.49 Å, 4 Ga at 2.98 Å and 4 Ca at 3.29 Å [distorted cuboctahedron]"}, "lowest_mixture_of_other_formulas": [{"formula": "CaPd3Ga2", "space_group": "Imma", "share_of_atoms": 0.4, "formation_energy_eV_per_atom": -0.818, "structure_is_from": "our own calculations"}, {"formula": "Ca2Pd3Ga5", "space_group": "Ibam", "share_of_atoms": 0.333, "formation_energy_eV_per_atom": -0.718, "structure_is_from": "OQMD"}, {"formula": "Ca5Pd6Si6", "space_group": "Im-3m", "share_of_atoms": 0.142, "formation_energy_eV_per_atom": -0.836, "structure_is_by_analogy": true}, {"formula": "CaPd2Si2", "space_group": "I4/mmm", "share_of_atoms": 0.125, "formation_energy_eV_per_atom": -0.815, "structure_is_from": "the Materials Project"}], "energy_above_that_mixture_meV_per_atom": 41}, "structure": {"cell": {"a": 4.221, "c": 10.353}, "sites": [["Ca", "2g", 0, 0.5, 0.2561], ["Pd", "1a", 0, 0, 0], ["Pd", "1b", 0.5, 0.5, 0], ["Pd", "2g", 0, 0.5, 0.6268], ["Ga", "1c", 0.5, 0.5, 0.5], ["Ga", "2g", 0, 0.5, 0.8681], ["Si", "1d", 0, 0, 0.5]], "relaxed_in": "r²SCAN", "before_relaxation": {"source": "a calculated one from the Alexandria database", "space_group": "P-4m2", "cell": {"a": 4.345, "c": 10.075}, "sites": [["Ca", "2g", 0, 0.5, 0.2525], ["Pd", "1a", 0, 0, 0], ["Pd", "1b", 0.5, 0.5, 0], ["Pd", "2g", 0, 0.5, 0.6231], ["Ga", "1c", 0.5, 0.5, 0.5], ["Ga", "2g", 0, 0.5, 0.8717], ["Si", "1d", 0, 0, 0.5]]}}, "notes_on_the_results": {"notes": ["The formation energy is relative to fcc Ca, fcc Pd (ferromagnetic in r²SCAN, unlike the real metal; the moments lower that metal by about 10 meV per Pd atom), α-Ga and diamond Si.", "No lower state came from starting with parallel or opposed spins."]}, "run_times": {"relaxation_and_ground_state": ["The learned potential PET-MAD, first guess at the structure, which DFT may not use (10 atoms): 12 s on 4 vCPUs (AMD EPYC).", "r²SCAN single point, 11 runs (10 atoms): from 10 s (192 k-points, light settings) to 38 s (192 k-points, spin-polarised, light settings) on 4 vCPUs (AMD EPYC), summing to 4.5 min.", "r²SCAN single point, 2 runs (20 atoms, spin-polarised, light settings): 15 s (98 k-points) and 22 s (96 k-points) on 16 vCPUs (AMD EPYC).", "r²SCAN relaxation (10 atoms, 196 k-points, 5 steps): 31 s on 4 vCPUs (AMD EPYC).", "r²SCAN relaxation (10 atoms, 486 k-points, 7 steps): 22 s on 16 vCPUs (AMD EPYC).", "r²SCAN single point with band energies (10 atoms, 256 k-points, bands at 126 k-points): 17 s on 16 vCPUs (AMD EPYC).", "Together these used 41 vCPU-minutes."]}}